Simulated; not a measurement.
{"formula": "LaAgTeS", "space_group": "R-3m", "property": "Seebeck coefficient against doping and temperature", "of": {"carriers": "holes"}, "method": {"name": "Boltzmann equation at a constant relaxation time, on HSE06's bands with spin–orbit coupling", "program": "The DFT code and BoltzTraP2 26.3.1", "known_error": "In our only tests with gaps over 1 eV in r²SCAN, on three oxides and TiCoSb, whose gaps reach 2.2 eV, it fell short of all 14 measured coefficients, typically by a third. Our tests had bands that were fitted to HSE06's levels at fewer k-points. Our checks add no k-points between the lines that a note describes, so a value can occasionally be off by several times what they show, above all where many bands cross near an edge, as in a supercell."}, "notes": ["Each mass is that of one parabolic band with as many holes and the same conductivity or Seebeck coefficient.", "The values without an axis are for grains of all orientations side by side.", "While one sign of carrier conducts, the coefficient depends on how the relaxation time changes with energy, and not on its length. The second set of values has scattering in proportion to the density of states, which in doped crystals missed measurements by more, nearly always falling short, and sometimes had the wrong sign.", "Doping only moves the Fermi level in the static crystal's bands, which is crude at 10²¹ per cm³. Phonon drag and polarons are left out, and whether the crystal can be so doped or so heated isn't calculated.", "The remaining notes are on the crystal's structure and ground state.", "r²SCAN+rVV10 puts Cu's and Ag's filled d levels too high, so such a compound's gap is typically 0.6 to 1.1 eV too narrow, and can close.", "With spin–orbit coupling a gap in r²SCAN+rVV10 is usually too narrow, so it needn't be nearer the real one than the gap without."], "caution": "Some of these results are doubtful; see the notes after them.", "values": {"net_doping_per_cm3": [1e+18, 1e+19, 1e+20, 1e+21], "seebeck_coefficient_microvolt_per_K": {"300 K": [486, 289, 105, 36], "600 K": [565, 368, 180, 73], "900 K": [628, 430, 240, 108]}, "seebeck_coefficient_with_scattering_by_density_of_states_microvolt_per_K": {"300 K": [450, 255, 79, 3], "600 K": [522, 324, 132, 19], "900 K": [567, 369, 175, 40]}, "seebeck_coefficient_by_axis_microvolt_per_K": {"a": {"300 K": [487, 290, 105, 37], "600 K": [566, 368, 179, 73], "900 K": [627, 429, 239, 106]}, "c": {"300 K": [457, 261, 92, 0], "600 K": [565, 369, 193, 85], "900 K": [652, 456, 272, 149]}}, "conductivity_over_relaxation_time_1e18_per_ohm_m_s": {"300 K": [0.036, 0.36, 3.2, 19], "600 K": [0.03, 0.3, 2.7, 18], "900 K": [0.025, 0.25, 2.4, 18]}, "conductivity_over_relaxation_time_by_axis_1e18_per_ohm_m_s": {"a": {"300 K": [0.052, 0.52, 4.7, 27], "600 K": [0.043, 0.43, 4.0, 26], "900 K": [0.037, 0.37, 3.5, 26]}, "c": {"300 K": [0.0036, 0.034, 0.25, 2.0], "600 K": [0.0026, 0.026, 0.23, 2.0], "900 K": [0.0023, 0.023, 0.22, 2.2]}}, "fermi_level_below_the_valence_band_top_eV": {"300 K": [-0.08, -0.02, 0.07, 0.3], "600 K": [-0.22, -0.1, 0.04, 0.29], "900 K": [-0.39, -0.21, -0.02, 0.27]}, "conductivity_mass_in_electron_masses": {"300 K": [0.78, 0.79, 0.88, 1.5], "600 K": [0.94, 0.95, 1.0, 1.6], "900 K": [1.1, 1.1, 1.2, 1.6]}, "seebeck_mass_in_electron_masses": {"300 K": [0.94, 0.93, 0.82, 1.2], "600 K": [0.87, 0.87, 0.86, 1.3], "900 K": [0.94, 0.94, 0.97, 1.3]}, "highest_power_factor_over_relaxation_time_1e10_W_per_m_K2_s": {"300 K": 4.2, "600 K": 9.8, "900 K": 21}, "doping_at_that_power_factor_per_cm3": {"300 K": 4e+19, "600 K": 1e+21, "900 K": 1e+21}, "seebeck_coefficient_at_that_power_factor_microvolt_per_K": {"300 K": 169, "600 K": 73, "900 K": 108}, "with_a_coefficient_of_at_least_100_microvolt_per_K": {"highest_power_factor_over_relaxation_time_1e10_W_per_m_K2_s": {"600 K": 8.9}, "doping_at_that_power_factor_per_cm3": {"600 K": 1e+20}, "seebeck_coefficient_at_that_power_factor_microvolt_per_K": {"600 K": 155}}, "gap_of_these_bands_eV": 2.18}, "structure": {"cell": {"a": 4.676, "c": 35.118}, "sites": [["Ag", "6c", 0, 0, 0.1928], ["La", "6c", 0, 0, 0.3861], ["Te", "6c", 0, 0, 0.1115], ["S", "6c", 0, 0, 0.3034]], "relaxed_in": "r²SCAN+rVV10", "starting_structure": "a calculated one from the Alexandria database"}, "ground_state": {"method": "r²SCAN+rVV10", "program": "dft", "energy_above_hull_meV_per_atom": 14, "magnetic_order": "none"}, "notes_on_the_results": {"notes": ["HSE06's levels were calculated at every k-point. A rough fit to them, from r²SCAN's bands, served only to choose the first of those k-points.", "The bands have a gap of 2.18 eV, against a gap of 1.75 eV in r²SCAN with spin–orbit coupling. HSE06 places f bands only roughly, so these results would be unreliable if the narrow f bands of La lay near a band edge, which this calculation doesn't tell.", "Within 0.3 eV of their top, the valence bands have maxima at the zone-boundary point k = (0, 0, 1.5) (one valley) and at Γ (one valley, 0.20 eV lower). Here k is in the reciprocal axes of the conventional cell. Valleys with a barrier of under 15 meV between them count as one. Where two bands cross, the interpolation can make the crossing look like a valley.", "The sums count the calculated bands' states within 1.2 eV of the band edges, with BoltzTraP2's limit on the Fermi function's argument (fd._FD_XMAX) set to 60. For the second set, our script finds the mean squared velocity at each energy in bins of 0.005 meV, on up to eight randomly shifted k-meshes.", "BoltzTraP2 interpolated the bands from 627 k-points that symmetry leaves distinct, and misses further points near the edges by about 1 meV. The crystal's lattice planes lie up to 11.7 Å apart, so each k-point near a band edge was put on a line of 16 across the zone, at right angles to those planes. As a check, the sums were repeated with lines of half as many, and with a Fourier series that is smoother from one line to the next, each time with other random shifts. That changes the given tables of Seebeck coefficients and conductivities by 1% or less, with a coefficient's size taken as at least 86 μV/K and at most 500.", "The highest power factor is sought among the dopings of 10¹⁷ to 10²¹ per cm³ that give the coefficient the carriers' own sign, and leave the Fermi level within 0.5 eV of the gap. At 600 and 900 K it is still rising at one of those limits. At 600 K its coefficient is under 100 μV/K in size, so the carriers' own conduction of heat would leave a poor thermoelectric."]}, "run_times": {"this_property": ["r²SCAN single point, 2 runs (8 atoms): 5 s (49 k-points) and 10 s (242 k-points) on 4 vCPUs (AMD EPYC).", "r²SCAN single point with band energies, 6 runs (8 atoms, 49 k-points): from 6 s (bands at 6 k-points) to 9 s (bands at 57 k-points) on 4 vCPUs (AMD EPYC), summing to 44 s.", "r²SCAN+SOC single point with band energies, 3 runs (8 atoms, 49 k-points): from 10 s (bands at 25 k-points) to 31 s (bands at 90 k-points) on 16 vCPUs (Intel Xeon), summing to 52 s.", "r²SCAN+SOC single point with band energies, 2 runs (8 atoms, 49 k-points): 23 s (bands at 5 k-points) and 28 s (bands at 12 k-points) on 4 vCPUs (Intel Xeon).", "Gaussian-process model of a hybrid's correction to the bands, 4 runs: 1 to 2 s each on 4 vCPUs (Intel Xeon), summing to 5 s.", "HSE06+SOC single point with band energies, 3 runs (8 atoms, 25 k-points, light settings): from 3.0 min (bands at 12 k-points) to 4.2 min (bands at 18 k-points) on 16 vCPUs (Intel Xeon), summing to 11 min.", "HSE06+SOC single point with band energies, 7 runs (8 atoms, 25 k-points, light settings): from 81 s (bands at 6 k-points) to 27 min (bands at 125 k-points) on 16 vCPUs (Intel Xeon), summing to 80 min.", "BoltzTraP2, band interpolation and Boltzmann transport, 3 runs (8 atoms, 12 bands): from 16 s (319 irreducible k-points) to 22 s (627 irreducible k-points) on 4 vCPUs (AMD EPYC), summing to 59 s.", "BoltzTraP2, band interpolation and search for valleys (8 atoms, 12 bands, 122 irreducible k-points): 3 s on 4 vCPUs (AMD EPYC).", "Together these used 25 vCPU-hours."]}}